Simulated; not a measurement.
{"material": "Pd(001) on YF₃(001) (β-YF₃ structure)", "family": "metal films on oxides and halides", "design": {"metal": "Pd(001)", "substrate": "YF3(001)"}, "interface": "Pd(001) on YF₃(001) (β-YF₃ structure)", "metal_structure": "fcc", "model": "A clean film on a clean face, at 0 K. It is strained to a common cell with at least six of its atoms to a layer, and never to a smaller one or a multiple of that, even where the two lattices match, so it usually meets the face at many different sites. The work of adhesion is the work to part them, or twice the metal's surface energy if that is less. The contact angle follows from it by the Young–Dupré equation.", "method": "r²SCAN+rVV10 with PAW at 450 eV, in the DFT code. The learned potential PET-MAD searched for the face's reconstruction and the film's placing, and DFT relaxed the lowest that it found, with the ceramic's lower half held and the film's outer layers rigid. There is no dipole correction. Each material's crystal and surface energy, and an insulator's band edges, were calculated once beforehand, and aren't among this design's timed runs.", "check_against_measurements": {"summary": "The work of adhesion was compared with published wetting, mostly read at second hand (Harding 1970, Ogino 1973, Li 1992, Gladkikh 2015, and others). Nearly all is of liquid drops, whose works were divided by 0.78, the median ratio of the liquids' measured tensions to the calculated surface energies. On 46 pairs, changes were 0.73 J/m² off, against 0.84 for predicting none, but changes of substrate alone were no better than predicting none, and Fe, Co and Ni on silica came out about 1 J/m² too low. So the least change is supported only for a change of metal. A single contact angle, fitted to all pairs, does better, at 0.60. Pairs that reacted in the laboratory were left out, though some are allowed here, such as Ti on MgO. The angle was not scored, and the height and the barrier are unchecked. Three pairs that were found later, on Y₂O₃ and BaTiO₃, were missed by 0.4 to 0.6 J/m², and leave those figures nearly as they are. Only 16 of the listed crystals were compared, so the rest are unchecked, as are films of Sb, Bi and compounds.", "properties": {"work of adhesion": {"bar": "missed, with an error in a change of 0.73 J/m² where at most 0.45 was allowed, and 73% of signs right where 80% were needed", "least_change_taken_as_resolved": "0.8 J/m²"}}, "failed": {"a work of adhesion's change between two substrates": "an error in a change of 0.68 J/m², against a bar of 0.45 and 0.60 for predicting no change"}}, "work_of_adhesion_J_per_m2": 0.78, "work_to_part_J_per_m2": 0.78, "work_to_part_before_sides_relax_J_per_m2": 0.95, "work_to_part_by_PET_MAD_J_per_m2": 0.49, "given_back_as_sides_relax_J_per_m2": {"film": 0.03, "ceramic": 0.15}, "contact_angle_degrees": 129, "metal_surface_energy_J_per_m2": 2.1, "ceramic_surface_energy_mean_of_both_faces_J_per_m2": 1.05, "first_layer_above_highest_ceramic_atom_angstrom": 2.04, "first_layer_to_nearest_ceramic_atom": {"Pd–F": {"least_angstrom": 2.26, "mean_angstrom": 2.73, "film_atoms": 17, "film_atoms_near_the_least": 9, "near_means_within_angstrom": 0.35}, "Pd–Y": {"least_angstrom": 2.81, "mean_angstrom": 3.43, "film_atoms": 17, "film_atoms_near_the_least": 3, "near_means_within_angstrom": 0.35}}, "in_the_top_angstrom_of_a_cell_of_the_bare_face": "3 F and 1 Y", "area_angstrom2": 130.6, "film_principal_strains": [0.0485, -0.0327], "angle_as_laid_between_film_shortest_in_plane_bond_and_face_shortest_repeat_degrees": 24.7, "k_mesh": [4, 2, 1], "electron_barrier_with_HSE06_edges_eV": 5.0, "ceramic_HSE06_gap_on_its_mesh_eV": 10.32, "barrier_range_over_the_middle_atoms_eV": 1.11, "barrier_definition": "The bulk's HSE06 conduction edge, lined up on the electrostatic potential at the slab's middle atoms, less the slab's r²SCAN+rVV10 Fermi level. The range is the span of those atoms' line-ups. That span is between single sites of a thin, relaxed slab, and isn't the mean's error. In 173 test designs the innermost atoms alone moved the mean by at most about 0.25 eV.", "bulk_HSE06_and_r2SCAN_edges_seconds_on_16_CPUs": 31, "crystals": ["YF₃ is indexed in Pnma, with a = 6.364 Å, b = 6.838 Å, c = 4.347 Å, as DFT relaxed it. It started from the Crystallography Open Database's entry 4124705, which PET-MAD relaxed first."], "structure_relaxed_by_PET_MAD": {"cell_angstrom": [[6.364, 0.0, 0.0], [0.0, 20.515, 0.0], [0.0, 0.0, 27.109]], "elements": ["F", "F", "F", "F", "F", "F", "F", "F", "F", "Y", "Y", "Y", "Y", "Y", "Y", "F", "F", "F", "F", "F", "F", "F", "F", "F", "F", "F", "F", "F", "F", "F", "F", "F", "F", "Y", "Y", "Y", "Y", "Y", "Y", "F", "F", "F", "F", "F", "F", "F", "F", "F", "F", "F", "F", "F", "F", "F", "F", "F", "F", "Y", "Y", "Y", "Y", "Y", "Y", "F", "F", "F", "F", "F", "F", "F", "F", "F", "F", "F", "F", "F", "F", "F", "F", "F", "F", "Y", "Y", "Y", "Y", "Y", "Y", "F", "F", "F", "F", "F", "F", "F", "F", "F", "Pd", "Pd", "Pd", "Pd", "Pd", "Pd", "Pd", "Pd", "Pd", "Pd", "Pd", "Pd", "Pd", "Pd", "Pd", "Pd", "Pd", "Pd", "Pd", "Pd", "Pd", "Pd", "Pd", "Pd", "Pd", "Pd", "Pd", "Pd", "Pd", "Pd", "Pd", "Pd", "Pd", "Pd", "Pd", "Pd", "Pd", "Pd", "Pd", "Pd", "Pd", "Pd", "Pd", "Pd", "Pd", "Pd", "Pd", "Pd", "Pd", "Pd", "Pd", "Pd", "Pd", "Pd", "Pd", "Pd", "Pd", "Pd", "Pd", "Pd", "Pd", "Pd", "Pd", "Pd", "Pd", "Pd", "Pd", "Pd"], "positions_angstrom": [[2.521, 3.184, 5.501], [2.521, 10.023, 5.501], [2.521, 16.861, 5.501], [2.522, 0.232, 5.5], [2.522, 7.071, 5.5], [2.522, 13.909, 5.5], [0.271, 5.128, 6.167], [0.271, 11.967, 6.167], [0.271, 18.805, 6.167], [3.981, 1.709, 6.3], [3.981, 8.547, 6.3], [3.981, 15.386, 6.3], [2.376, 5.128, 6.665], [2.376, 11.966, 6.665], [2.376, 18.805, 6.665], [6.081, 1.709, 6.825], [6.081, 8.548, 6.825], [6.081, 15.386, 6.825], [4.338, 3.858, 6.897], [4.338, 10.697, 6.897], [4.338, 17.535, 6.897], [4.338, 6.398, 6.897], [4.338, 13.237, 6.897], [4.338, 20.075, 6.897], [1.156, 3.779, 8.04], [1.156, 10.618, 8.04], [1.156, 17.456, 8.04], [1.156, 6.478, 8.039], [1.156, 13.316, 8.039], [1.156, 20.155, 8.039], [3.018, 1.71, 8.199], [3.018, 8.548, 8.199], [3.018, 15.386, 8.199], [5.627, 5.129, 8.245], [5.627, 11.967, 8.245], [5.627, 18.805, 8.245], [0.832, 1.71, 8.853], [0.832, 8.548, 8.853], [0.832, 15.386, 8.853], [3.321, 5.129, 8.955], [3.321, 11.967, 8.955], [3.321, 18.806, 8.955], [5.308, 2.987, 9.094], [5.308, 9.826, 9.094], [5.308, 16.664, 9.094], [5.308, 0.432, 9.094], [5.308, 7.271, 9.094], [5.308, 14.109, 9.094], [2.162, 2.986, 10.269], [2.165, 9.83, 10.265], [2.159, 16.662, 10.262], [2.151, 0.429, 10.264], [2.15, 7.268, 10.273], [2.17, 14.106, 10.271], [0.239, 5.131, 10.416], [0.247, 11.967, 10.417], [0.218, 18.804, 10.424], [4.025, 1.702, 10.551], [4.026, 8.543, 10.534], [4.033, 15.385, 10.558], [2.452, 5.13, 11.073], [2.461, 11.962, 11.068], [2.423, 18.804, 11.023], [6.237, 1.704, 11.146], [6.243, 8.555, 11.147], [6.25, 15.394, 11.149], [4.331, 3.819, 11.322], [4.339, 10.66, 11.323], [4.288, 17.521, 11.368], [4.328, 6.418, 11.282], [4.337, 13.259, 11.327], [4.281, 20.081, 11.373], [1.205, 3.868, 12.514], [1.226, 10.698, 12.525], [1.275, 17.552, 12.539], [1.217, 6.381, 12.546], [1.239, 13.214, 12.534], [1.267, 20.055, 12.557], [3.007, 1.729, 12.542], [3.007, 8.544, 12.53], [3.023, 15.369, 12.55], [5.612, 5.134, 12.644], [5.636, 11.955, 12.662], [5.639, 18.788, 12.696], [0.915, 1.726, 13.1], [0.919, 8.543, 13.102], [0.928, 15.378, 13.109], [3.534, 5.161, 13.367], [3.577, 11.936, 13.411], [3.707, 18.785, 13.69], [5.571, 3.148, 13.737], [5.594, 9.943, 13.734], [5.6, 16.747, 13.648], [5.563, 0.363, 13.595], [5.517, 7.195, 13.578], [5.583, 13.988, 13.68], [7.567, 16.427, 15.859], [4.923, 15.21, 15.805], [8.677, 14.027, 15.804], [6.468, 18.842, 15.86], [10.115, 17.609, 15.741], [7.95, 22.461, 15.866], [5.329, 21.266, 15.826], [9.029, 20.061, 15.773], [6.878, 24.876, 15.81], [4.136, 23.657, 15.766], [8.308, 28.495, 15.816], [5.771, 27.292, 15.788], [9.437, 26.109, 15.674], [7.241, 30.909, 15.828], [4.503, 29.671, 15.775], [6.134, 33.312, 15.819], [9.792, 32.127, 15.699], [9.465, 15.837, 17.724], [6.833, 14.625, 17.756], [4.21, 13.406, 17.72], [8.344, 18.252, 17.75], [5.677, 17.031, 17.729], [9.842, 21.855, 17.741], [7.213, 20.657, 17.755], [4.57, 19.438, 17.728], [8.75, 24.295, 17.727], [6.066, 23.083, 17.738], [10.205, 27.888, 17.714], [7.592, 26.682, 17.721], [4.963, 25.494, 17.701], [9.096, 30.323, 17.725], [6.45, 29.11, 17.742], [7.968, 32.727, 17.734], [5.322, 31.517, 17.706], [7.587, 16.436, 19.663], [4.966, 15.23, 19.663], [8.71, 14.023, 19.663], [6.464, 18.85, 19.663], [10.208, 17.643, 19.663], [7.961, 22.47, 19.663], [5.341, 21.263, 19.663], [9.084, 20.057, 19.663], [6.838, 24.884, 19.663], [4.218, 23.677, 19.663], [8.336, 28.504, 19.663], [5.715, 27.297, 19.663], [9.459, 26.09, 19.663], [7.212, 30.918, 19.663], [4.592, 29.711, 19.663], [6.089, 33.331, 19.663], [9.833, 32.124, 19.663], [9.459, 15.833, 21.609], [6.838, 14.626, 21.609], [4.218, 13.419, 21.609], [8.336, 18.246, 21.609], [5.715, 17.04, 21.609], [9.833, 21.867, 21.609], [7.212, 20.66, 21.609], [4.592, 19.453, 21.609], [8.71, 24.28, 21.609], [6.089, 23.074, 21.609], [10.208, 27.901, 21.609], [7.587, 26.694, 21.609], [4.966, 25.487, 21.609], [9.084, 30.314, 21.609], [6.464, 29.107, 21.609], [7.961, 32.728, 21.609], [5.341, 31.521, 21.609]]}, "structure_relaxed_by_DFT": {"cell_angstrom": [[6.364, 0.0, 0.0], [0.0, 20.515, 0.0], [0.0, 0.0, 27.109]], "elements": ["F", "F", "F", "F", "F", "F", "F", "F", "F", "Y", "Y", "Y", "Y", "Y", "Y", "F", "F", "F", "F", "F", "F", "F", "F", "F", "F", "F", "F", "F", "F", "F", "F", "F", "F", "Y", "Y", "Y", "Y", "Y", "Y", "F", "F", "F", "F", "F", "F", "F", "F", "F", "F", "F", "F", "F", "F", "F", "F", "F", "F", "Y", "Y", "Y", "Y", "Y", "Y", "F", "F", "F", "F", "F", "F", "F", "F", "F", "F", "F", "F", "F", "F", "F", "F", "F", "F", "Y", "Y", "Y", "Y", "Y", "Y", "F", "F", "F", "F", "F", "F", "F", "F", "F", "Pd", "Pd", "Pd", "Pd", "Pd", "Pd", "Pd", "Pd", "Pd", "Pd", "Pd", "Pd", "Pd", "Pd", "Pd", "Pd", "Pd", "Pd", "Pd", "Pd", "Pd", "Pd", "Pd", "Pd", "Pd", "Pd", "Pd", "Pd", "Pd", "Pd", "Pd", "Pd", "Pd", "Pd", "Pd", "Pd", "Pd", "Pd", "Pd", "Pd", "Pd", "Pd", "Pd", "Pd", "Pd", "Pd", "Pd", "Pd", "Pd", "Pd", "Pd", "Pd", "Pd", "Pd", "Pd", "Pd", "Pd", "Pd", "Pd", "Pd", "Pd", "Pd", "Pd", "Pd", "Pd", "Pd", "Pd", "Pd"], "positions_angstrom": [[2.521, 3.184, 5.501], [2.521, 10.023, 5.501], [2.521, 16.861, 5.501], [2.522, 0.232, 5.5], [2.522, 7.071, 5.5], [2.522, 13.909, 5.5], [0.271, 5.128, 6.167], [0.271, 11.967, 6.167], [0.271, 18.805, 6.167], [3.981, 1.709, 6.3], [3.981, 8.547, 6.3], [3.981, 15.386, 6.3], [2.376, 5.128, 6.665], [2.376, 11.966, 6.665], [2.376, 18.805, 6.665], [6.081, 1.709, 6.825], [6.081, 8.548, 6.825], [6.081, 15.386, 6.825], [4.338, 3.858, 6.897], [4.338, 10.697, 6.897], [4.338, 17.535, 6.897], [4.338, 6.398, 6.897], [4.338, 13.237, 6.897], [4.338, 20.075, 6.897], [1.156, 3.779, 8.04], [1.156, 10.618, 8.04], [1.156, 17.456, 8.04], [1.156, 6.478, 8.039], [1.156, 13.316, 8.039], [1.156, 20.155, 8.039], [3.018, 1.71, 8.199], [3.018, 8.548, 8.199], [3.018, 15.386, 8.199], [5.627, 5.129, 8.245], [5.627, 11.967, 8.245], [5.627, 18.805, 8.245], [0.832, 1.71, 8.853], [0.832, 8.548, 8.853], [0.832, 15.386, 8.853], [3.321, 5.129, 8.955], [3.321, 11.967, 8.955], [3.321, 18.806, 8.955], [5.308, 2.987, 9.094], [5.308, 9.826, 9.094], [5.308, 16.664, 9.094], [5.308, 0.432, 9.094], [5.308, 7.271, 9.094], [5.308, 14.109, 9.094], [2.156, 2.994, 10.255], [2.161, 9.832, 10.255], [2.153, 16.664, 10.258], [2.141, 0.429, 10.264], [2.146, 7.268, 10.26], [2.161, 14.1, 10.258], [0.238, 5.132, 10.397], [0.248, 11.965, 10.401], [0.24, 18.808, 10.406], [4.02, 1.701, 10.528], [4.026, 8.545, 10.521], [4.027, 15.387, 10.533], [2.458, 5.128, 11.073], [2.47, 11.966, 11.074], [2.455, 18.804, 11.08], [6.239, 1.728, 11.104], [6.249, 8.556, 11.107], [6.25, 15.377, 11.109], [4.33, 3.823, 11.29], [4.347, 10.66, 11.281], [4.326, 17.509, 11.275], [4.328, 6.416, 11.242], [4.341, 13.259, 11.284], [4.32, 20.09, 11.268], [1.203, 3.876, 12.499], [1.221, 10.703, 12.504], [1.225, 17.545, 12.51], [1.213, 6.384, 12.512], [1.228, 13.215, 12.513], [1.221, 20.062, 12.54], [2.988, 1.717, 12.499], [3.011, 8.55, 12.496], [3.004, 15.378, 12.506], [5.613, 5.143, 12.599], [5.632, 11.956, 12.616], [5.618, 18.793, 12.627], [0.894, 1.724, 13.065], [0.921, 8.546, 13.069], [0.91, 15.384, 13.074], [3.509, 5.17, 13.285], [3.534, 11.936, 13.294], [3.543, 18.796, 13.337], [5.523, 3.152, 13.632], [5.557, 9.924, 13.624], [5.516, 16.73, 13.53], [5.474, 0.393, 13.454], [5.485, 7.218, 13.466], [5.536, 13.999, 13.574], [7.592, 16.451, 15.754], [4.896, 15.227, 15.668], [8.656, 14.042, 15.676], [6.457, 18.839, 15.727], [10.14, 17.648, 15.606], [7.95, 22.472, 15.774], [5.348, 21.26, 15.678], [9.006, 20.063, 15.627], [6.873, 24.882, 15.701], [4.11, 23.638, 15.638], [8.303, 28.504, 15.723], [5.755, 27.289, 15.675], [9.401, 26.098, 15.56], [7.254, 30.927, 15.712], [4.471, 29.679, 15.647], [6.115, 33.316, 15.702], [9.777, 32.147, 15.573], [9.466, 15.844, 17.595], [6.818, 14.634, 17.601], [4.194, 13.412, 17.574], [8.353, 18.265, 17.608], [5.662, 17.034, 17.579], [9.839, 21.856, 17.598], [7.199, 20.658, 17.61], [4.558, 19.448, 17.575], [8.744, 24.305, 17.598], [6.042, 23.077, 17.588], [10.197, 27.89, 17.578], [7.582, 26.689, 17.591], [4.949, 25.494, 17.553], [9.098, 30.337, 17.594], [6.432, 29.117, 17.59], [7.966, 32.737, 17.601], [5.31, 31.522, 17.556], [7.58, 16.442, 19.492], [4.96, 15.235, 19.492], [8.703, 14.028, 19.492], [6.457, 18.855, 19.492], [10.201, 17.648, 19.492], [7.954, 22.476, 19.492], [5.334, 21.269, 19.492], [9.078, 20.062, 19.492], [6.831, 24.889, 19.492], [4.211, 23.682, 19.492], [8.329, 28.509, 19.492], [5.708, 27.303, 19.492], [9.452, 26.096, 19.492], [7.206, 30.923, 19.492], [4.585, 29.716, 19.492], [6.083, 33.336, 19.492], [9.826, 32.13, 19.492], [9.452, 15.838, 21.438], [6.831, 14.632, 21.438], [4.211, 13.425, 21.438], [8.329, 18.252, 21.438], [5.708, 17.045, 21.438], [9.826, 21.872, 21.438], [7.206, 20.665, 21.438], [4.585, 19.459, 21.438], [8.703, 24.286, 21.438], [6.083, 23.079, 21.438], [10.201, 27.906, 21.438], [7.58, 26.699, 21.438], [4.96, 25.492, 21.438], [9.078, 30.32, 21.438], [6.457, 29.113, 21.438], [7.954, 32.733, 21.438], [5.334, 31.526, 21.438]]}, "run_times": ["search of a film's placings with PET-MAD (164 atoms): 143 s on 16 vCPUs (AMD EPYC).", "r²SCAN+rVV10 relaxation of a slab, 5 runs (68 to 164 atoms): 107 to 1,654 s each on 16 vCPUs (AMD EPYC, Intel Xeon).", "r²SCAN+rVV10 levels of a slab (164 atoms): 317 s on 16 vCPUs (AMD EPYC)."]}